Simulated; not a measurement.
{"formula": "LaAuSb2", "space_group": "P4/nmm", "property": "sound speeds, the Debye temperature, and rough estimates of the thermal conductivity", "method": {"name": "Christoffel's equation for sound, starting from the crystal as relaxed in rVV10", "program": "VASP 6.6.1", "run_in": "rVV10", "by_quantity": ["Debye temperature, longitudinal speed of sound, transverse speed of sound: rVV10, from the elastic constants"], "in_general": "The elastic constants, from strained cells in the ground state's own method, give the speeds and the Debye temperature. Cahill's model gives the conductivity of a glass, and Slack's formula a rough one for the crystal, with no scattering calculated and the anharmonicity guessed from Poisson's ratio. In our test on 51 measured crystals, with r²SCAN's elastic constants, Slack's was typically off by a factor of 2.6, either way. The ground state's own program gives the stresses. Our own scripts fit the elastic constants to them, and apply the published formulas."}, "caution": "Some of these results are doubtful; see the notes after them.", "structure": {"origin_choice": 2, "cell": {"a": 4.547, "c": 10.583}, "sites": [["La", "2c", 0.25, 0.25, 0.2503], ["Au", "2a", 0.75, 0.25, 0], ["Sb", "2b", 0.75, 0.25, 0.5], ["Sb", "2c", 0.25, 0.25, 0.8242]], "relaxed_in": "rVV10", "starting_structure": "a measured one from the Crystallography Open Database"}, "values": {"longitudinal_sound_speed_of_a_polycrystal_in_km/s": 3.3, "shear_sound_speed_of_a_polycrystal_in_km/s": 1.65, "Debye_mean_of_the_sound_speeds_in_km/s": 1.84, "highest_sound_speed_in_any_direction_in_km/s": 3.53, "lowest_sound_speed_in_any_direction_in_km/s": 1.45, "acoustic_impedance_of_a_polycrystal_in_MRayl": 29.0, "Debye_temperature_from_the_elastic_constants_in_K": 182, "least_lattice_thermal_conductivity_at_300_K_by_Cahill's_model_in_W/(m_K)": 0.39, "lattice_thermal_conductivity_at_300_K_by_Slack's_formula_in_W/(m_K)": null}, "notes_on_the_results": {"notes": ["Sound, from the elastic constants by VASP's rVV10: in a polycrystal 3.30 km/s lengthwise and 1.65 in shear, from a bulk modulus of 63.5 GPa, a shear modulus of 24.1 GPa and a density of 8.79 g/cm³. Its acoustic impedance is 29.0 MRayl.", "The three waves' speeds in km/s are 3.37, 2.05 and 1.60 along a; 2.98, 1.60 and 1.60 along c. Over all directions they range from 1.45 to 3.53.", "Debye temperature: 182 K, from a mean speed of 1.84 km/s, which is over the single crystal's directions and weights the slowest waves most.", "Cahill's model gives 0.39 W/(m K) at 300 K for the conductivity that its lattice would have as a glass, which is roughly the least that it could have.", "In rVV10 it is a metal, whose electrons carry and scatter heat, so Slack's estimate is left out.", "A strain moves atoms by up to 0.10 Å, so a constant may depend on the strain's size."]}, "run_times": {"this_calculation": ["The learned potential PET-OMat, finite-difference Hessian to precondition DFT's relaxation, 5 runs (8 atoms): 8 to 13 s each on 4 vCPUs (Intel Xeon), summing to 57 s.", "VASP, rVV10 relaxation in a fixed cell for the elastic constants, 5 runs (8 atoms, 1,575 k-points): from 14 min (3 steps) to 4.1 h (12 steps) on 16 vCPUs, summing to 7.5 h.", "VASP, rVV10 single point for the elastic constants (8 atoms, 1,575 k-points): 6.9 min on 16 vCPUs (Intel Xeon).", "Together these used 121 vCPU-hours."]}}